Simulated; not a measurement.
{"formula": "Ba2GeTe4", "space_group": "Ama2", "property": "spin–orbit splittings at the band edges", "method": {"name": "r²SCAN with spin–orbit coupling", "program": "dft", "known_error": "In our tests on 11 semiconductors with no atom heavier than tellurium, r²SCAN's split-off energies were typically 5% under the measured ones (in Carrier and Wei, arXiv:cond-mat/0403409), while its gaps are usually too narrow, and its spin splittings have had only one test against measurement (Sakano et al., arXiv:1205.3005)."}, "notes": ["The bands, and so the gap, were made self-consistent with spin–orbit coupling, with no atom moved.", "Coordinates of k are in the reciprocal axes of the conventional cell.", "The remaining notes are on the crystal's structure and ground state.", "Without spin–orbit coupling, a narrow gap in r²SCAN+rVV10 of a compound of Sb, Te, Hg or Tl can be too wide as well as too narrow.", "With spin–orbit coupling a gap in r²SCAN+rVV10 is usually too narrow, so it needn't be nearer the real one than the gap without."], "structure": {"cell": {"a": 11.383, "b": 11.529, "c": 8.26}, "sites": [["Ba", "4a", 0, 0, 0], ["Ba", "4b", 0.25, 0.1984, 0.4372], ["Ge", "4b", 0.25, 0.2781, 0.9632], ["Te", "4b", 0.25, 0.0798, 0.8104], ["Te", "4b", 0.25, 0.4317, 0.7321], ["Te", "8c", 0.0583, 0.2922, 0.1345]], "relaxed_in": "r²SCAN+rVV10", "starting_structure": "a calculated one, made by putting other elements into a structure from the Materials Project or the Crystallography Open Database and relaxing it with the learned potential PET-OMat"}, "values": {"r²SCAN_gap_without_the_coupling_eV": 0.93, "r²SCAN_gap_with_the_coupling_eV": 0.72, "valence_top_at": "Γ", "conduction_bottom_at": "zone-boundary point k = (0, 1, 0)", "valence_spin_splitting_meV": 0, "valence_spin_splitting_coefficient_α_eV_Å": "under 0.05", "conduction_spin_splitting_meV": 0, "conduction_spin_splitting_coefficient_α_eV_Å": "under 0.05"}, "ground_state": {"method": "r²SCAN+rVV10", "program": "dft", "energy_above_hull_meV_per_atom": 37, "magnetic_order": "none"}, "notes_on_the_results": {"notes": ["Without the coupling, the valence edge at Γ has three levels within 131 meV. With it, the second pair of levels there lies 81 meV lower than the first, and the third 612 meV lower. The closest fit to one threefold level has a split-off energy of 563 meV. That doesn't count as a value, since without the coupling another level lies 382 meV lower, and the coupling here may be strong enough to mingle the two.", "Without the coupling, the conduction edge isn't a threefold level that lies clear of the other bands, so it gets no split-off energy.", "Spins at the valence edge: the band's two branches lie within 1 meV of each other. Near Γ they have no splitting that is linear in k, or one with a coefficient under 0.05 eV Å. The fit gives about 0.031, which is too small to be resolved here.", "Spins at the conduction edge: the band's two branches lie within 1 meV of each other. Near the zone-boundary point k = (0, 1, 0) they have no splitting that is linear in k, or one with a coefficient under 0.05 eV Å. The fit gives about 0.032, which is too small to be resolved here."]}, "run_times": {"this_property": ["r²SCAN single point, 2 runs (14 atoms): 26 s (18 k-points) and 59 s (96 k-points) on 4 vCPUs (AMD EPYC).", "r²SCAN single point with band energies (14 atoms, 48 k-points, bands at 63 k-points): 45 s on 16 vCPUs (AMD EPYC).", "r²SCAN single point with band energies (14 atoms, 48 k-points, bands at 8 k-points): 30 s on 4 vCPUs (AMD EPYC).", "r²SCAN+SOC single point with band energies (14 atoms, 32 k-points, with a search for the band edges over many further k-points): 2.5 min on 16 vCPUs (AMD EPYC).", "Together these used 60 vCPU-minutes."]}}